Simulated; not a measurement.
{"series": "A molecule breaks one of a surface atom's bonds (the etchant: HF; the proton's relay: none; the surface: α-cristobalite SiO₂(101) with 4.9 single silanols per nm²; the site: 1; the atom's end groups: F; the atom's bonds to the solid: 3; the kind of bond: one to the solid)", "what_changes": "the atom's replaced neighbours, and where an atom has unlike bonds the one that breaks", "about": "These values are gathered from the members' own records, and the series may have further members that aren't given here. A pair of members is compared in the methods that have both. The methods disagree on it if two put it in opposite orders, each by more than any stated margin, and it's otherwise too close to tell if one is within that margin. Signs are counted likewise. A percentage is null where the mean size is within the margin. Agreement between methods doesn't show that they're right.", "quantities": [{"quantity": "the barrier from the lowest earlier minimum on the surface to the saddle, in eV", "methods_and_checks": ["Plane-wave PAW DFT on slabs in VASP 6.6.1, with no zero-point terms. A learned potential proposed the structures, r²SCAN+rVV10 converged them, and any other method is a single point on those. Where 17 saddles from the same search were set against experiments, mostly for small molecules on silicon and metals, r²SCAN+rVV10's energy from the gas was off by 0.38 eV on average (70% of their mean size), and too low in 16. Against seven measured activation energies of eliminations from silanes, halodisilanes and germanes in the gas, r²SCAN+rVV10 with zero-point terms was off by 0.18 eV on average (8%), and missed our mark on the changes between like reactions (0.28 eV off, or about 100% of their mean size). On those molecules ωB97M-V (7%) and CCSD(T) (5%) met our marks. The highest step of one atom's removal didn't predict the measured activation energies of eight whole etches of Si and SiO₂, and missed our mark. Three of those, all by halogens or their atoms, had a stage for which no path to a stable product was found, and the other five were off by 0.8 eV on average (about 80%). These checks, and any counts of repeated searches, are from calculations in our DFT code, another code. The quickest 26 of 28 steps that were searched afresh in both codes had the same sort of outcome, though in one a search found only a part of the path. Their r²SCAN+rVV10 barriers and other energies differed by a mean 0.018 eV (under 2%), and by at most 0.05 eV but for two reaction energies (0.13 and 0.28 eV), whose searches probably found different products. The other 2 weren't compared. RPBE has no dispersion term, so can put a state that dispersion binds, as it does a large adsorbed molecule, far too high. The methods' agreement is therefore also counted without it. A value “on a cluster” is a hybrid's on the slab, corrected to the named method on a cluster that is cut from it, and so isn't independent of that hybrid's."], "members": [{"member": "1 CH₂, bond to *O (a back bond)", "r²SCAN+rVV10": 1.64, "CCSD(T) on a cluster": 1.82, "HSE06-D3(BJ)": 1.72, "rev-vdW-DF2": 1.58, "RPBE": 1.68, "ωB97M-V on a cluster": 1.72}, {"member": "1 NH, bond to *O (a back bond)", "r²SCAN+rVV10": 1.5, "CCSD(T) on a cluster": 1.68, "HSE06-D3(BJ)": 1.57, "rev-vdW-DF2": 1.45, "RPBE": 1.54, "ωB97M-V on a cluster": 1.57}, {"member": "1 S, bond to *S (a back bond)", "note": "Its own record lists a doubt.", "r²SCAN+rVV10": 1.61, "CCSD(T) on a cluster": 1.94, "HSE06-D3(BJ)": 1.76, "rev-vdW-DF2": 1.56, "RPBE": 1.76, "ωB97M-V on a cluster": 1.81}, {"member": "2 CH₂, bond to *O (a back bond)", "r²SCAN+rVV10": 1.74, "CCSD(T) on a cluster": 1.97, "HSE06-D3(BJ)": 1.86, "rev-vdW-DF2": 1.73, "RPBE": 1.99, "ωB97M-V on a cluster": 1.85}, {"member": "2 NH, bond to *O (a back bond)", "r²SCAN+rVV10": 1.68, "CCSD(T) on a cluster": 1.94, "HSE06-D3(BJ)": 1.82, "rev-vdW-DF2": 1.69, "RPBE": 1.96, "ωB97M-V on a cluster": 1.83}], "agreement": {"margin": 0.03, "all methods but CCSD(T) on a cluster and RPBE and ωB97M-V on a cluster": {"on_each_member's_sign": {"agree": 5, "disagree": 0}, "on_each_pair's_order": {"agree": 9, "disagree": 0, "too_close_to_tell": 1}}, "all methods": {"on_each_member's_sign": {"agree": 5, "disagree": 0}, "on_each_pair's_order": {"agree": 6, "disagree": 0, "too_close_to_tell": 4}}, "HSE06-D3(BJ) against r²SCAN+rVV10": {"on_each_member's_sign": {"agree": 5, "disagree": 0}, "on_each_pair's_order": {"agree": 9, "disagree": 0, "too_close_to_tell": 1}, "mean_difference": 0.112, "mean_absolute_difference_as_percent_of_the_mean_size": 6.9, "mean_absolute_difference_in_changes_between_members_as_percent_of_their_mean_size": 40.0}, "rev-vdW-DF2 against r²SCAN+rVV10": {"on_each_member's_sign": {"agree": 5, "disagree": 0}, "on_each_pair's_order": {"agree": 9, "disagree": 0, "too_close_to_tell": 1}, "mean_difference": -0.032, "mean_absolute_difference_as_percent_of_the_mean_size": 2.2, "mean_absolute_difference_in_changes_between_members_as_percent_of_their_mean_size": 32.7}, "CCSD(T) on a cluster against r²SCAN+rVV10": {"on_each_member's_sign": {"agree": 5, "disagree": 0}, "on_each_pair's_order": {"agree": 6, "disagree": 0, "too_close_to_tell": 4}, "mean_difference": 0.236, "mean_absolute_difference_as_percent_of_the_mean_size": 14.4, "mean_absolute_difference_in_changes_between_members_as_percent_of_their_mean_size": 69.1}, "RPBE against r²SCAN+rVV10": {"on_each_member's_sign": {"agree": 5, "disagree": 0}, "on_each_pair's_order": {"agree": 8, "disagree": 0, "too_close_to_tell": 2}, "mean_difference": 0.152, "mean_absolute_difference_as_percent_of_the_mean_size": 9.3, "mean_absolute_difference_in_changes_between_members_as_percent_of_their_mean_size": 125.5}, "ωB97M-V on a cluster against r²SCAN+rVV10": {"on_each_member's_sign": {"agree": 5, "disagree": 0}, "on_each_pair's_order": {"agree": 7, "disagree": 0, "too_close_to_tell": 3}, "mean_difference": 0.122, "mean_absolute_difference_as_percent_of_the_mean_size": 7.5, "mean_absolute_difference_in_changes_between_members_as_percent_of_their_mean_size": 60.0}}}, {"quantity": "the largest rise on the whole way from the reactants to the products, any desorption included, in eV", "methods_and_checks": ["Plane-wave PAW DFT on slabs in VASP 6.6.1, with no zero-point terms. A learned potential proposed the structures, r²SCAN+rVV10 converged them, and any other method is a single point on those. Where 17 saddles from the same search were set against experiments, mostly for small molecules on silicon and metals, r²SCAN+rVV10's energy from the gas was off by 0.38 eV on average (70% of their mean size), and too low in 16. Against seven measured activation energies of eliminations from silanes, halodisilanes and germanes in the gas, r²SCAN+rVV10 with zero-point terms was off by 0.18 eV on average (8%), and missed our mark on the changes between like reactions (0.28 eV off, or about 100% of their mean size). On those molecules ωB97M-V (7%) and CCSD(T) (5%) met our marks. The highest step of one atom's removal didn't predict the measured activation energies of eight whole etches of Si and SiO₂, and missed our mark. Three of those, all by halogens or their atoms, had a stage for which no path to a stable product was found, and the other five were off by 0.8 eV on average (about 80%). These checks, and any counts of repeated searches, are from calculations in our DFT code, another code. The quickest 26 of 28 steps that were searched afresh in both codes had the same sort of outcome, though in one a search found only a part of the path. Their r²SCAN+rVV10 barriers and other energies differed by a mean 0.018 eV (under 2%), and by at most 0.05 eV but for two reaction energies (0.13 and 0.28 eV), whose searches probably found different products. The other 2 weren't compared. RPBE has no dispersion term, so can put a state that dispersion binds, as it does a large adsorbed molecule, far too high. The methods' agreement is therefore also counted without it. A value “on a cluster” is a hybrid's on the slab, corrected to the named method on a cluster that is cut from it, and so isn't independent of that hybrid's."], "members": [{"member": "1 CH₂, bond to *O (a back bond)", "r²SCAN+rVV10": 1.64, "CCSD(T) on a cluster": 1.82, "HSE06-D3(BJ)": 1.72, "rev-vdW-DF2": 1.58, "RPBE": 1.68, "ωB97M-V on a cluster": 1.72}, {"member": "1 NH, bond to *O (a back bond)", "r²SCAN+rVV10": 1.5, "CCSD(T) on a cluster": 1.68, "HSE06-D3(BJ)": 1.57, "rev-vdW-DF2": 1.45, "RPBE": 1.54, "ωB97M-V on a cluster": 1.57}, {"member": "1 S, bond to *S (a back bond)", "note": "Its own record lists a doubt.", "r²SCAN+rVV10": 1.61, "CCSD(T) on a cluster": 1.94, "HSE06-D3(BJ)": 1.76, "rev-vdW-DF2": 1.56, "RPBE": 1.76, "ωB97M-V on a cluster": 1.81}, {"member": "2 CH₂, bond to *O (a back bond)", "r²SCAN+rVV10": 1.74, "CCSD(T) on a cluster": 1.97, "HSE06-D3(BJ)": 1.86, "rev-vdW-DF2": 1.73, "RPBE": 1.99, "ωB97M-V on a cluster": 1.85}, {"member": "2 NH, bond to *O (a back bond)", "r²SCAN+rVV10": 1.68, "CCSD(T) on a cluster": 1.94, "HSE06-D3(BJ)": 1.82, "rev-vdW-DF2": 1.69, "RPBE": 1.96, "ωB97M-V on a cluster": 1.83}], "agreement": {"margin": 0.03, "all methods but CCSD(T) on a cluster and RPBE and ωB97M-V on a cluster": {"on_each_member's_sign": {"agree": 5, "disagree": 0}, "on_each_pair's_order": {"agree": 9, "disagree": 0, "too_close_to_tell": 1}}, "all methods": {"on_each_member's_sign": {"agree": 5, "disagree": 0}, "on_each_pair's_order": {"agree": 6, "disagree": 0, "too_close_to_tell": 4}}, "HSE06-D3(BJ) against r²SCAN+rVV10": {"on_each_member's_sign": {"agree": 5, "disagree": 0}, "on_each_pair's_order": {"agree": 9, "disagree": 0, "too_close_to_tell": 1}, "mean_difference": 0.112, "mean_absolute_difference_as_percent_of_the_mean_size": 6.9, "mean_absolute_difference_in_changes_between_members_as_percent_of_their_mean_size": 40.0}, "rev-vdW-DF2 against r²SCAN+rVV10": {"on_each_member's_sign": {"agree": 5, "disagree": 0}, "on_each_pair's_order": {"agree": 9, "disagree": 0, "too_close_to_tell": 1}, "mean_difference": -0.032, "mean_absolute_difference_as_percent_of_the_mean_size": 2.2, "mean_absolute_difference_in_changes_between_members_as_percent_of_their_mean_size": 32.7}, "CCSD(T) on a cluster against r²SCAN+rVV10": {"on_each_member's_sign": {"agree": 5, "disagree": 0}, "on_each_pair's_order": {"agree": 6, "disagree": 0, "too_close_to_tell": 4}, "mean_difference": 0.236, "mean_absolute_difference_as_percent_of_the_mean_size": 14.4, "mean_absolute_difference_in_changes_between_members_as_percent_of_their_mean_size": 69.1}, "RPBE against r²SCAN+rVV10": {"on_each_member's_sign": {"agree": 5, "disagree": 0}, "on_each_pair's_order": {"agree": 8, "disagree": 0, "too_close_to_tell": 2}, "mean_difference": 0.152, "mean_absolute_difference_as_percent_of_the_mean_size": 9.3, "mean_absolute_difference_in_changes_between_members_as_percent_of_their_mean_size": 125.5}, "ωB97M-V on a cluster against r²SCAN+rVV10": {"on_each_member's_sign": {"agree": 5, "disagree": 0}, "on_each_pair's_order": {"agree": 7, "disagree": 0, "too_close_to_tell": 3}, "mean_difference": 0.122, "mean_absolute_difference_as_percent_of_the_mean_size": 7.5, "mean_absolute_difference_in_changes_between_members_as_percent_of_their_mean_size": 60.0}}}, {"quantity": "the saddle's energy from the gas, in eV", "methods_and_checks": ["Plane-wave PAW DFT on slabs in VASP 6.6.1, with no zero-point terms. A learned potential proposed the structures, r²SCAN+rVV10 converged them, and any other method is a single point on those. Where 17 saddles from the same search were set against experiments, mostly for small molecules on silicon and metals, r²SCAN+rVV10's energy from the gas was off by 0.38 eV on average (70% of their mean size), and too low in 16. Against seven measured activation energies of eliminations from silanes, halodisilanes and germanes in the gas, r²SCAN+rVV10 with zero-point terms was off by 0.18 eV on average (8%), and missed our mark on the changes between like reactions (0.28 eV off, or about 100% of their mean size). On those molecules ωB97M-V (7%) and CCSD(T) (5%) met our marks. The highest step of one atom's removal didn't predict the measured activation energies of eight whole etches of Si and SiO₂, and missed our mark. Three of those, all by halogens or their atoms, had a stage for which no path to a stable product was found, and the other five were off by 0.8 eV on average (about 80%). These checks, and any counts of repeated searches, are from calculations in our DFT code, another code. The quickest 26 of 28 steps that were searched afresh in both codes had the same sort of outcome, though in one a search found only a part of the path. Their r²SCAN+rVV10 barriers and other energies differed by a mean 0.018 eV (under 2%), and by at most 0.05 eV but for two reaction energies (0.13 and 0.28 eV), whose searches probably found different products. The other 2 weren't compared. RPBE has no dispersion term, so can put a state that dispersion binds, as it does a large adsorbed molecule, far too high. The methods' agreement is therefore also counted without it. A value “on a cluster” is a hybrid's on the slab, corrected to the named method on a cluster that is cut from it, and so isn't independent of that hybrid's."], "members": [{"member": "1 CH₂, bond to *O (a back bond)", "r²SCAN+rVV10": 0.91, "CCSD(T) on a cluster": 1.15, "HSE06-D3(BJ)": 1.03, "rev-vdW-DF2": 0.91, "RPBE": 1.26, "ωB97M-V on a cluster": 1.02}, {"member": "1 NH, bond to *O (a back bond)", "r²SCAN+rVV10": 0.8, "CCSD(T) on a cluster": 1.06, "HSE06-D3(BJ)": 0.94, "rev-vdW-DF2": 0.82, "RPBE": 1.18, "ωB97M-V on a cluster": 0.94}, {"member": "1 S, bond to *S (a back bond)", "note": "Its own record lists a doubt.", "r²SCAN+rVV10": 0.87, "CCSD(T) on a cluster": 1.25, "HSE06-D3(BJ)": 1.07, "rev-vdW-DF2": 0.89, "RPBE": 1.33, "ωB97M-V on a cluster": 1.1}, {"member": "2 CH₂, bond to *O (a back bond)", "r²SCAN+rVV10": 1.04, "CCSD(T) on a cluster": 1.36, "HSE06-D3(BJ)": 1.23, "rev-vdW-DF2": 1.09, "RPBE": 1.63, "ωB97M-V on a cluster": 1.22}, {"member": "2 NH, bond to *O (a back bond)", "r²SCAN+rVV10": 0.99, "CCSD(T) on a cluster": 1.33, "HSE06-D3(BJ)": 1.19, "rev-vdW-DF2": 1.06, "RPBE": 1.59, "ωB97M-V on a cluster": 1.2}], "agreement": {"margin": 0.03, "all methods but CCSD(T) on a cluster and RPBE and ωB97M-V on a cluster": {"on_each_member's_sign": {"agree": 5, "disagree": 0}, "on_each_pair's_order": {"agree": 8, "disagree": 1, "too_close_to_tell": 1}}, "all methods": {"on_each_member's_sign": {"agree": 5, "disagree": 0}, "on_each_pair's_order": {"agree": 8, "disagree": 1, "too_close_to_tell": 1}}, "HSE06-D3(BJ) against r²SCAN+rVV10": {"on_each_member's_sign": {"agree": 5, "disagree": 0}, "on_each_pair's_order": {"agree": 9, "disagree": 1}, "mean_difference": 0.17, "mean_absolute_difference_as_percent_of_the_mean_size": 18.4, "mean_absolute_difference_in_changes_between_members_as_percent_of_their_mean_size": 36.7}, "rev-vdW-DF2 against r²SCAN+rVV10": {"on_each_member's_sign": {"agree": 5, "disagree": 0}, "on_each_pair's_order": {"agree": 8, "disagree": 0, "too_close_to_tell": 2}, "mean_difference": 0.032, "mean_absolute_difference_as_percent_of_the_mean_size": 3.5, "mean_absolute_difference_in_changes_between_members_as_percent_of_their_mean_size": 28.3}, "CCSD(T) on a cluster against r²SCAN+rVV10": {"on_each_member's_sign": {"agree": 5, "disagree": 0}, "on_each_pair's_order": {"agree": 8, "disagree": 1, "too_close_to_tell": 1}, "mean_difference": 0.308, "mean_absolute_difference_as_percent_of_the_mean_size": 33.4, "mean_absolute_difference_in_changes_between_members_as_percent_of_their_mean_size": 60.0}, "RPBE against r²SCAN+rVV10": {"on_each_member's_sign": {"agree": 5, "disagree": 0}, "on_each_pair's_order": {"agree": 9, "disagree": 1}, "mean_difference": 0.476, "mean_absolute_difference_as_percent_of_the_mean_size": 51.6, "mean_absolute_difference_in_changes_between_members_as_percent_of_their_mean_size": 118.3}, "ωB97M-V on a cluster against r²SCAN+rVV10": {"on_each_member's_sign": {"agree": 5, "disagree": 0}, "on_each_pair's_order": {"agree": 8, "disagree": 1, "too_close_to_tell": 1}, "mean_difference": 0.174, "mean_absolute_difference_as_percent_of_the_mean_size": 18.9, "mean_absolute_difference_in_changes_between_members_as_percent_of_their_mean_size": 51.7}}}, {"quantity": "the adsorption energy, in eV", "methods_and_checks": ["Plane-wave PAW DFT on slabs in VASP 6.6.1, with no zero-point terms. A learned potential proposed the structures, r²SCAN+rVV10 converged them, and any other method is a single point on those. Where 17 saddles from the same search were set against experiments, mostly for small molecules on silicon and metals, r²SCAN+rVV10's energy from the gas was off by 0.38 eV on average (70% of their mean size), and too low in 16. Against seven measured activation energies of eliminations from silanes, halodisilanes and germanes in the gas, r²SCAN+rVV10 with zero-point terms was off by 0.18 eV on average (8%), and missed our mark on the changes between like reactions (0.28 eV off, or about 100% of their mean size). On those molecules ωB97M-V (7%) and CCSD(T) (5%) met our marks. The highest step of one atom's removal didn't predict the measured activation energies of eight whole etches of Si and SiO₂, and missed our mark. Three of those, all by halogens or their atoms, had a stage for which no path to a stable product was found, and the other five were off by 0.8 eV on average (about 80%). These checks, and any counts of repeated searches, are from calculations in our DFT code, another code. The quickest 26 of 28 steps that were searched afresh in both codes had the same sort of outcome, though in one a search found only a part of the path. Their r²SCAN+rVV10 barriers and other energies differed by a mean 0.018 eV (under 2%), and by at most 0.05 eV but for two reaction energies (0.13 and 0.28 eV), whose searches probably found different products. The other 2 weren't compared. RPBE has no dispersion term, so can put a state that dispersion binds, as it does a large adsorbed molecule, far too high. The methods' agreement is therefore also counted without it. A value “on a cluster” is a hybrid's on the slab, corrected to the named method on a cluster that is cut from it, and so isn't independent of that hybrid's."], "members": [{"member": "1 CH₂, bond to *O (a back bond)", "r²SCAN+rVV10": -0.73, "CCSD(T) on a cluster": -0.68, "HSE06-D3(BJ)": -0.69, "rev-vdW-DF2": -0.66, "RPBE": -0.42, "ωB97M-V on a cluster": -0.69}, {"member": "1 NH, bond to *O (a back bond)", "r²SCAN+rVV10": -0.69, "CCSD(T) on a cluster": -0.62, "HSE06-D3(BJ)": -0.63, "rev-vdW-DF2": -0.63, "RPBE": -0.37, "ωB97M-V on a cluster": -0.63}, {"member": "1 S, bond to *S (a back bond)", "note": "Its own record lists a doubt.", "r²SCAN+rVV10": -0.74, "CCSD(T) on a cluster": -0.69, "HSE06-D3(BJ)": -0.7, "rev-vdW-DF2": -0.67, "RPBE": -0.43, "ωB97M-V on a cluster": -0.7}, {"member": "2 CH₂, bond to *O (a back bond)", "r²SCAN+rVV10": -0.7, "CCSD(T) on a cluster": -0.61, "HSE06-D3(BJ)": -0.63, "rev-vdW-DF2": -0.64, "RPBE": -0.36, "ωB97M-V on a cluster": -0.63}, {"member": "2 NH, bond to *O (a back bond)", "r²SCAN+rVV10": -0.69, "CCSD(T) on a cluster": -0.61, "HSE06-D3(BJ)": -0.63, "rev-vdW-DF2": -0.63, "RPBE": -0.37, "ωB97M-V on a cluster": -0.63}], "agreement": {"margin": 0.03, "all methods but CCSD(T) on a cluster and RPBE and ωB97M-V on a cluster": {"on_each_member's_sign": {"agree": 5, "disagree": 0}, "on_each_pair's_order": {"agree": 2, "disagree": 0, "too_close_to_tell": 8}}, "all methods": {"on_each_member's_sign": {"agree": 5, "disagree": 0}, "on_each_pair's_order": {"agree": 2, "disagree": 0, "too_close_to_tell": 8}}, "HSE06-D3(BJ) against r²SCAN+rVV10": {"on_each_member's_sign": {"agree": 5, "disagree": 0}, "on_each_pair's_order": {"agree": 5, "disagree": 0, "too_close_to_tell": 5}, "mean_difference": 0.054, "mean_absolute_difference_as_percent_of_the_mean_size": 7.6, "mean_absolute_difference_in_changes_between_members_as_percent_of_their_mean_size": null}, "rev-vdW-DF2 against r²SCAN+rVV10": {"on_each_member's_sign": {"agree": 5, "disagree": 0}, "on_each_pair's_order": {"agree": 2, "disagree": 0, "too_close_to_tell": 8}, "mean_difference": 0.064, "mean_absolute_difference_as_percent_of_the_mean_size": 9.0, "mean_absolute_difference_in_changes_between_members_as_percent_of_their_mean_size": null}, "CCSD(T) on a cluster against r²SCAN+rVV10": {"on_each_member's_sign": {"agree": 5, "disagree": 0}, "on_each_pair's_order": {"agree": 5, "disagree": 0, "too_close_to_tell": 5}, "mean_difference": 0.068, "mean_absolute_difference_as_percent_of_the_mean_size": 9.6, "mean_absolute_difference_in_changes_between_members_as_percent_of_their_mean_size": null}, "RPBE against r²SCAN+rVV10": {"on_each_member's_sign": {"agree": 5, "disagree": 0}, "on_each_pair's_order": {"agree": 5, "disagree": 0, "too_close_to_tell": 5}, "mean_difference": 0.32, "mean_absolute_difference_as_percent_of_the_mean_size": 45.1, "mean_absolute_difference_in_changes_between_members_as_percent_of_their_mean_size": null}, "ωB97M-V on a cluster against r²SCAN+rVV10": {"on_each_member's_sign": {"agree": 5, "disagree": 0}, "on_each_pair's_order": {"agree": 5, "disagree": 0, "too_close_to_tell": 5}, "mean_difference": 0.054, "mean_absolute_difference_as_percent_of_the_mean_size": 7.6, "mean_absolute_difference_in_changes_between_members_as_percent_of_their_mean_size": null}}}, {"quantity": "the reaction energy, in eV", "methods_and_checks": ["Plane-wave PAW DFT on slabs in VASP 6.6.1, with no zero-point terms. A learned potential proposed the structures, r²SCAN+rVV10 converged them, and any other method is a single point on those. Where 17 saddles from the same search were set against experiments, mostly for small molecules on silicon and metals, r²SCAN+rVV10's energy from the gas was off by 0.38 eV on average (70% of their mean size), and too low in 16. Against seven measured activation energies of eliminations from silanes, halodisilanes and germanes in the gas, r²SCAN+rVV10 with zero-point terms was off by 0.18 eV on average (8%), and missed our mark on the changes between like reactions (0.28 eV off, or about 100% of their mean size). On those molecules ωB97M-V (7%) and CCSD(T) (5%) met our marks. The highest step of one atom's removal didn't predict the measured activation energies of eight whole etches of Si and SiO₂, and missed our mark. Three of those, all by halogens or their atoms, had a stage for which no path to a stable product was found, and the other five were off by 0.8 eV on average (about 80%). These checks, and any counts of repeated searches, are from calculations in our DFT code, another code. The quickest 26 of 28 steps that were searched afresh in both codes had the same sort of outcome, though in one a search found only a part of the path. Their r²SCAN+rVV10 barriers and other energies differed by a mean 0.018 eV (under 2%), and by at most 0.05 eV but for two reaction energies (0.13 and 0.28 eV), whose searches probably found different products. The other 2 weren't compared. RPBE has no dispersion term, so can put a state that dispersion binds, as it does a large adsorbed molecule, far too high. The methods' agreement is therefore also counted without it. A value “on a cluster” is a hybrid's on the slab, corrected to the named method on a cluster that is cut from it, and so isn't independent of that hybrid's."], "members": [{"member": "1 CH₂, bond to *O (a back bond)", "note": "It's to the lowest product found, which is at another bond or site than the path. The path's own is +0.09 eV in r²SCAN+rVV10.", "r²SCAN+rVV10": -0.43, "HSE06-D3(BJ)": -0.29, "rev-vdW-DF2": -0.33, "RPBE": -0.04}, {"member": "1 NH, bond to *O (a back bond)", "note": "It's to the lowest product found, which is at another bond or site than the path. The path's own is +0.32 eV in r²SCAN+rVV10.", "r²SCAN+rVV10": -0.42, "HSE06-D3(BJ)": -0.28, "rev-vdW-DF2": -0.33, "RPBE": -0.04}, {"member": "1 S, bond to *S (a back bond)", "note": "Its own record lists a doubt.", "r²SCAN+rVV10": -0.2, "CCSD(T) on a cluster": -0.12, "HSE06-D3(BJ)": -0.01, "rev-vdW-DF2": 0.03, "RPBE": 0.61, "ωB97M-V on a cluster": -0.12}, {"member": "2 CH₂, bond to *O (a back bond)", "r²SCAN+rVV10": -0.18, "CCSD(T) on a cluster": -0.05, "HSE06-D3(BJ)": -0.04, "rev-vdW-DF2": -0.12, "RPBE": 0.2, "ωB97M-V on a cluster": -0.11}, {"member": "2 NH, bond to *O (a back bond)", "note": "It's to the lowest product found. The path's own is -0.17 eV in r²SCAN+rVV10.", "r²SCAN+rVV10": -0.24, "HSE06-D3(BJ)": -0.11, "rev-vdW-DF2": -0.17, "RPBE": 0.1}], "agreement": {"margin": 0.03, "all methods but RPBE and CCSD(T) on a cluster and ωB97M-V on a cluster": {"on_each_member's_sign": {"agree": 4, "disagree": 0, "too_close_to_tell": 1}, "on_each_pair's_order": {"agree": 8, "disagree": 0, "too_close_to_tell": 2}}, "all methods": {"on_each_member's_sign": {"agree": 2, "disagree": 3}, "on_each_pair's_order": {"agree": 8, "disagree": 1, "too_close_to_tell": 1}}, "HSE06-D3(BJ) against r²SCAN+rVV10": {"on_each_member's_sign": {"agree": 4, "disagree": 0, "too_close_to_tell": 1}, "on_each_pair's_order": {"agree": 8, "disagree": 0, "too_close_to_tell": 2}, "mean_difference": 0.148, "mean_absolute_difference_as_percent_of_the_mean_size": 50.3, "mean_absolute_difference_in_changes_between_members_as_percent_of_their_mean_size": 16.7}, "rev-vdW-DF2 against r²SCAN+rVV10": {"on_each_member's_sign": {"agree": 4, "disagree": 0, "too_close_to_tell": 1}, "on_each_pair's_order": {"agree": 8, "disagree": 0, "too_close_to_tell": 2}, "mean_difference": 0.11, "mean_absolute_difference_as_percent_of_the_mean_size": 37.4, "mean_absolute_difference_in_changes_between_members_as_percent_of_their_mean_size": 51.4}, "RPBE against r²SCAN+rVV10": {"on_each_member's_sign": {"agree": 2, "disagree": 3}, "on_each_pair's_order": {"agree": 8, "disagree": 0, "too_close_to_tell": 2}, "mean_difference": 0.46, "mean_absolute_difference_as_percent_of_the_mean_size": 156.5, "mean_absolute_difference_in_changes_between_members_as_percent_of_their_mean_size": 131.9}, "CCSD(T) on a cluster against r²SCAN+rVV10": {"on_each_member's_sign": {"agree": 2, "disagree": 0}, "on_each_pair's_order": {"agree": 0, "disagree": 0, "too_close_to_tell": 1}, "mean_difference": 0.105, "mean_absolute_difference_as_percent_of_the_mean_size": 55.3, "mean_absolute_difference_in_changes_between_members_as_percent_of_their_mean_size": null}, "ωB97M-V on a cluster against r²SCAN+rVV10": {"on_each_member's_sign": {"agree": 2, "disagree": 0}, "on_each_pair's_order": {"agree": 0, "disagree": 0, "too_close_to_tell": 1}, "mean_difference": 0.075, "mean_absolute_difference_as_percent_of_the_mean_size": 39.5, "mean_absolute_difference_in_changes_between_members_as_percent_of_their_mean_size": null}}}]}